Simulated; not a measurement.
{"formula": "LuBr3", "space_group": "R-3", "property": "one free layer's structure and bands, and the energy to peel it off the crystal", "method": {"name": "r²SCAN+rVV10, with HSE06 for the gap that is marked so", "program": "dft", "known_error": "In our tests its exfoliation energies lay within the wide scatter of measurements for three crystals and 35% under the one measurement for a fourth, the gaps of 11 monolayers were on average a fifth narrower than tunnelling spectra give on a substrate (which itself narrows them), and the ionisation energies of three dichalcogenides were within 0.15 eV of the usual values on a substrate, so that with the narrow gaps their affinities came out 0.4 to 0.6 eV too large, while wide-gap BN's ionisation energy was 1.5 eV too small. Those tests were all without HSE06."}, "notes": ["The layer's values leave out spin–orbit coupling.", "The shortest contact between the crystal's layers is Br–Br.", "The layer was relaxed with about 14 Å of vacuum between its images, keeping its symmetry, and wasn't tested for distortions or unstable vibrations. Its cell is converged to about 0.3% by its stress, with any steps made between relaxations in fixed cells.", "The space group and the ground state are the bulk crystal's, as are the sizes of the errors in the later notes, though their warnings about the method hold for the layer too.", "The remaining notes are on the crystal's structure and ground state.", "The gap of a halide in r²SCAN+rVV10 is typically 25 to 35% too narrow, by our tests."], "caution": "Some of these results are doubtful; see the notes after them.", "structure": {"free_layer": {"layer_group_in_its_standard_setting": "p-31m", "cell": {"a": 6.91, "b": 6.91, "gamma": 120.0}, "columns": ["element", "x", "y", "height_Å"], "atoms": [["Lu", 0.3333, 0.6667, 0.0], ["Lu", 0.6667, 0.3333, 0.0], ["Br", 0.0, 0.3519, -1.574], ["Br", 0.3519, 0.0, -1.574], ["Br", 0.6481, 0.6481, -1.574], ["Br", 0.0, 0.6481, 1.574], ["Br", 0.3519, 0.3519, 1.574], ["Br", 0.6481, 0.0, 1.574]], "relaxed_in": "r²SCAN+rVV10"}, "bulk_crystal": {"cell": {"a": 6.89, "c": 18.944}, "sites": [["Lu", "6c", 0, 0, 0.1664], ["Br", "18f", 0.0008, 0.3493, 0.4172]], "relaxed_in": "r²SCAN+rVV10", "starting_structure": "a calculated one from the Alexandria database"}}, "values": {"exfoliation_energy_meV_per_Å2": 11.0, "exfoliation_energy_meV_per_atom": 57, "layer_band_gap_eV": 4.72, "layer_gap_is_direct": null, "layer_least_direct_gap_eV": 4.78, "layer_least_direct_gap_at": "M", "layer_band_gap_hse06_eV": 5.49, "layer_ionisation_energy_eV": 7.73, "layer_electron_affinity_eV": 3.0, "layer_magnetic_order": "none", "layer_thickness_between_outermost_nuclei_Å": 3.15, "layer_strain_when_freed_percent": 0.3, "layer_spacing_in_the_crystal_Å": 6.31, "shortest_contact_between_layers_Å": 3.89}, "ground_state": {"method": "r²SCAN+rVV10", "program": "dft", "energy_above_hull_meV_per_atom": 0, "magnetic_order": "none"}, "notes_on_the_results": {"notes": ["The layer's gap comes out indirect, with its valence top at Γ and its conduction bottom at M, but by under 0.1 eV, too little for the method to settle.", "In HSE06, by the DFT code, at the same positions and without spin–orbit coupling, the layer's gap is 5.49 eV, direct or nearly so. The crystal's gap in HSE06 is 5.21 eV."]}, "run_times": {"this_property": ["r²SCAN+rVV10 single point, 7 runs (8 atoms): from 10 s to 18 s (both of those: 80 k-points) on 4 vCPUs, summing to 92 s.", "r²SCAN+rVV10 relaxation in a fixed cell, 3 runs (8 atoms, 16 k-points, cell with vacuum): from 9 s to 17 s (both of those: 4 steps) on 4 vCPUs, summing to 42 s.", "r²SCAN+rVV10 single point with band energies (8 atoms, 16 k-points, bands at 28 k-points, cell with vacuum): 11 s on 16 vCPUs (AMD EPYC).", "r²SCAN+rVV10 single point with band energies (8 atoms, 16 k-points, bands at 14 k-points, cell with vacuum): 13 s on 4 vCPUs (AMD EPYC).", "HSE06 single point with band energies, 2 runs (8 atoms): 11 s (25 k-points, bands at 2 k-points) and 35 s (12 k-points, bands at 4 k-points, cell with vacuum) on 16 vCPUs (AMD EPYC).", "Together these used 25 vCPU-minutes."]}}